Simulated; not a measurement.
{"formula": "EuNbF6", "space_group": "R-3m", "property": "effective masses", "method": {"name": "r²SCAN without spin–orbit coupling or phonons, as the bare bands' conductivity masses, averaged over each edge's carriers at 300 K", "program": "The DFT code and BoltzTraP2 26.3.1", "known_error": "Our tests don't cover masses that fail their checks, or that are from a gap under 0.1 eV."}, "notes": ["Carrier masses, by BoltzTraP2 on the DFT code's bands in r²SCAN without spin–orbit coupling, whose gap is 0.09 eV. They are averaged over the carriers in all of a band edge's valleys at 300 K, with one relaxation time. Below, k is in the reciprocal axes of the conventional cell. The figures in these notes are only a guide, and aren't given as values.", "r²SCAN puts europium's filled 4f states too high, so the holes here may be theirs where a real crystal's aren't.", "The remaining notes are on the crystal's structure and ground state.", "r²SCAN can make the volume of a compound of divalent Eu 5% too small.", "r²SCAN puts europium's filled 4f states too high, so the real gap may be much wider than r²SCAN's.", "r²SCAN can choose the wrong magnetic order, or give one to a crystal that really has none."], "caution": "Some of these results are doubtful; see the notes after them.", "structure": {"cell": {"a": 6.3, "c": 14.579}, "sites": [["Eu", "3a", 0, 0, 0], ["Nb", "3b", 0, 0, 0.5], ["F", "18h", 0.1544, 0.8456, 0.5739]], "relaxed_in": "r²SCAN", "starting_structure": "a calculated one, made by putting other elements into a structure from the Materials Project or the Crystallography Open Database and relaxing it with the learned potential PET-OMat"}, "values": {"electron_mass_mₑ": null, "hole_mass_mₑ": null}, "ground_state": {"method": "r²SCAN", "program": "dft", "energy_above_hull_meV_per_atom": 75, "magnetic_order": "ferromagnetic"}, "notes_on_the_results": {"notes": ["Electrons, whose edge lies at Γ: 2.61 mₑ in the ab plane and 2.40 along c, with a harmonic mean of 2.54. Their density-of-states mass, that of one band with both spins which would hold as many carriers as all their valleys do, is 2.17 mₑ. Two bands of one spin meet at the edge, to within 5 meV. The other spin's edge lies about 0.81 eV higher.", "Holes, whose edge lies at the zone-boundary point k = (0, 0, 1.5): 34.7 mₑ in the ab plane and 37.7 along c, with a harmonic mean of 35.7. Their density-of-states mass, that of one band with both spins which would hold as many carriers as all their valleys do, is 13.4 mₑ. At the edge's own wavevector, the next band of its spin lies 0.14 eV lower. Among the states within 0.1 eV of the edge, that vertical distance falls to zero. The other spin's edge lies about 6.11 eV lower.", "With a gap under 0.1 eV the masses are unsure, since a slight error in the levels could close it, or change a light mass greatly.", "The remaining notes are on the crystal's structure and ground state.", "The crystal's relaxation began in space group Fm-3m with 8 atoms in the primitive cell, and didn't keep that symmetry."]}, "run_times": {"this_property": ["r²SCAN single point with band energies, 5 runs (8 atoms, 8×8×8 k-mesh, spin-polarised): from 7 s (bands at 44 k-points) to 22 s (bands at 320 k-points) on 16 vCPUs (AMD EPYC), summing to 73 s.", "BoltzTraP2, band interpolation and Boltzmann transport (8 atoms, 9 bands, 167 irreducible k-points): 9 s on 4 vCPUs (AMD EPYC).", "Together these used 20 vCPU-minutes."]}}